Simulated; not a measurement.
{"formula": "NaCr(SO4)2", "space_group": "C2/m", "property": "relaxed structure and formation energy", "method": {"name": "r²SCAN+U (U = 1 eV on Cr)", "program": "dft", "known_error": "On oxides and halides with a U in our tests, it missed measured formation enthalpies by 0.03 eV per atom and volumes by 1% on average. Its competing phases and elements may have used any of our builds. Put on one zero, their energies agreed within 0.13 meV per atom in nine of ten, but about one magnetic run in fifty ended in another state."}, "notes": ["The hull is built from a list of measured and predicted phases of these elements, in the same method. Most of those were relaxed by a learned potential and then loosely by DFT, which in a few left the potential's cell as it was.", "The energies of the metals with a U, and of O₂, F₂ and Cl₂, each have a shift that is fitted to measured formation enthalpies.", "A label such as O1 counts that element's sites, in the structure's order.", "Through its 6 O, Na shares edges with 2 Cr, and corners with 6 S. Through its 6 O, Cr shares edges with 2 Na, and corners with 6 S. Through its 4 O, S shares corners with 3 Na and 3 Cr.", "The formation energy is relative to bcc Na, Cr's fitted energy, orthorhombic S₈ and O₂'s fitted energy.", "Our list of phases has no other structure of this formula, so none was compared.", "The relaxed crystal is itself among the listed phases, one from the Materials Project.", "Its gap is called direct or indirect in the zone of the magnetic cell, which is twice as large as the crystal's primitive cell and folds its bands.", "In our tests on oxides, the gap in r²SCAN with a U missed measured ones by 0.5 eV on average, and was about as often too wide as too narrow.", "r²SCAN+U can choose the wrong magnetic order, or give one to a crystal that really has none."], "structure": {"cell": {"a": 7.952, "b": 5.152, "c": 7.058, "beta": 91.7}, "sites": [["Na", "2a", 0, 0, 0], ["Cr", "2c", 0, 0, 0.5], ["S", "4i", 0.3613, 0, 0.7184], ["O", "4i", 0.2423, 0, 0.5536], ["O", "4i", 0.2843, 0, 0.9003], ["O", "8j", 0.0284, 0.265, 0.2975]], "relaxed_in": "r²SCAN+U (U = 1 eV on Cr)", "before_relaxation": {"source": "a calculated one from the Materials Project", "space_group": "C2/m", "cell": {"a": 8.111, "b": 5.19, "c": 7.472, "beta": 92.97}, "sites": [["Na", "2a", 0, 0, 0], ["Cr", "2c", 0, 0, 0.5], ["S", "4i", 0.3648, 0, 0.7115], ["O", "4i", 0.242, 0, 0.557], ["O", "4i", 0.296, 0, 0.8868], ["O", "8j", 0.0268, 0.265, 0.305]]}}, "values": {"formation_energy_eV_per_atom": -1.889, "energy_above_hull_meV_per_atom": 0, "band_gap_eV": 3.34, "gap_is_direct": false, "least_direct_gap_eV": 3.4, "density_g_per_cm3": 3.07, "volume_Å3_per_atom": 12.04, "magnetic_order": "antiferromagnetic", "kind_of_order_is_decided_in_this_method": true, "net_moment_μB_per_formula_unit": 0.0, "dimensions_of_bonding": 3, "is_polar": false, "nearest_neighbours_Å": {"S–O": 1.44, "Cr–O": 1.95, "Na–O": 2.39}, "neighbours": {"Na": "6 O (2 at 2.39 and 4 at 2.51 Å) [4 more O at 3.16 Å]", "Cr": "6 O (2 at 1.95 and 4 at 1.99 Å) [CrO₆ octahedron, angles 86 to 94°]", "S": "4 O (1 at 1.44, 1 at 1.48 and 2 at 1.50 Å)", "O1": "1 S at 1.48 Å and 1 Cr at 1.95 Å (S–O–Cr 139°)", "O2": "1 S at 1.44 Å and 1 Na at 2.39 Å", "O3": "1 S at 1.50 Å, 1 Cr at 1.99 Å (S–O–Cr 133°) and 1 Na at 2.51 Å"}, "shortest_distances_of_other_pairs_Å": {"Na–Cr": 3.53}, "lowest_mixture_of_other_formulas": [{"formula": "Na3Cr(SO4)3", "space_group": "R-3", "share_of_atoms": 0.528, "formation_energy_eV_per_atom": -1.956, "structure_is_by_analogy": true}, {"formula": "Cr2(SO4)3", "space_group": "R-3", "share_of_atoms": 0.472, "formation_energy_eV_per_atom": -1.794}], "energy_above_that_mixture_meV_per_atom": -9}, "notes_on_the_results": {"notes": ["DFT reaches this structure both by itself and after a learned potential has taken the relaxation's first steps. No distortion of lower symmetry was looked for, except any that an order of spins or orbitals brings, so the crystal may be unstable against one.", "Occupations of the d shells' natural orbitals, out of 1 for each spin, with U = 1 eV on Cr: Cr, majority 0.98 × 2, 0.97, 0.28, 0.27 and minority 0.22 × 2, 0.09 × 2, 0.06."]}, "run_times": {"relaxation_and_ground_state": ["r²SCAN+U single point, 10 runs: from 7 s (12 atoms, 48 k-points, light settings) to 22 s (24 atoms, 24 k-points, spin-polarised, light settings) on 4 vCPUs (Intel Xeon), summing to 2.5 min.", "r²SCAN+U single point, 4 runs (spin-polarised): from 5 s (24 atoms, 32 k-points, light settings) to 16 s (24 atoms, 144 k-points) on 16 vCPUs (AMD EPYC), summing to 35 s.", "r²SCAN+U relaxation, 2 runs (12 atoms, spin-polarised): 5 s (48 k-points, 6 steps) and 6 s (60 k-points, 7 steps) on 16 vCPUs (AMD EPYC).", "r²SCAN+U single point with band energies, 3 runs (24 atoms, 144 k-points, spin-polarised): from 38 s (bands at 67 k-points) to 43 s (bands at 15 k-points) on 16 vCPUs, summing to 2.1 min.", "Together these used 55 vCPU-minutes."]}}